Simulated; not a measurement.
{"molecule": "BH2I", "what": "The cross section and rate for the ionisation of iodoborane by electrons, with its polarisability, in the gas", "formula": "H2BI", "about": "Each species is calculated as one molecule in vacuum, in its lowest form found. Molecules are chosen to fill series, and some have never been made.", "series": ["The ions of MH2I, in the gas", "The ions of BIX2, in the gas", "The ions of BH2X, in the gas", "The ions of BHₙI, in the gas", "The ions of BH₃₋ₙIₙ, in the gas"], "method": {"structure": "The lowest form found of the neutral, a singlet, from starts that the learned potential OrbMol-v2 proposed. It was relaxed in ωB97X-D3(BJ), in PySCF.", "cross_section": "The binary-encounter-Bethe (BEB) model of Kim and Rudd (Phys. Rev. A 50, 3954), a formula with no fitted constant, on the binding and kinetic energies of Hartree–Fock orbitals from PySCF 2.15.1. Those are in def2-TZVP. The level with the largest share (93%) of the orbital that ωB97X-D3(BJ)'s ion lacks is moved to ωB97M-V's vertical ionisation energy, as is any that lies above that, and the others keep Hartree–Fock's energies, which are often too deep. The rates depend strongly on those levels, so they're rougher than the peak. It's the total over all the ions that a collision gives, but leaves out excitation followed by autoionisation. Orbitals of like energies are listed together. Atoms beyond Ne have that basis uncontracted, and SBKJC core potentials, after Huo and Kim (Chem. Phys. Lett. 319, 576). Ionisation from those cores is left out.", "on_G₀W₀'s_levels": "The same sum, on ωB97X-D3(BJ)'s orbitals in that basis, with their binding energies from PySCF's G₀W₀ (density-fitted, by analytic continuation), and with no level moved. Each estimates a band of the photoelectron spectrum, without spin–orbit coupling, though beyond about 20 eV a real band often breaks up into satellites. Levels that DFT puts deeper than 40 eV only keep DFT's energies, and are marked so. A level's make-up is Löwdin's, in the free atoms' orbitals.", "dipole_and_polarisability": "ωB97M-V without its VV10 term, in PySCF, with all electrons in x2c-TZVPPall and diffuse functions. The polarisability is the electronic part alone, from the dipole in small static fields."}, "checks_against_measurements": ["On 13 measured peak cross sections of main-group molecules (etchants, CO2 and halides of Si, Ga, Ge and Sn), BEB on Hartree–Fock's levels is off by a mean of 1.54 Å² (20.6%), and it misses the limits that were set beforehand (20% in values, 50% in their differences, and 85% of those with the right sign). Its mean signed error is -9.8%, and its largest is 3.71 Å². Its differences between related molecules are 38% off, and 10 of the 11 that are clearly not zero have the right sign. On those 13, BEB on G₀W₀'s levels is off by 22.7%, and misses the limits too. On 7 more (alcohols, oxides of nitrogen and C2H2), which are too few to judge, the two are off by 12.5% and 20.6%, or 16.1% and 19.5% with a rough value for SiMe4.", "The rates, and the cross sections away from the peak, aren't checked.", "On 240 measured photoelectron bands up to 20 eV, of 50 small closed-shell molecules with no metal (matched in order), G₀W₀ is off by a mean of 0.24 eV (1.6%) and at most 1.0 eV, which passes the limit of 3% that was set beforehand. On 58 measured first bands of closed shells, many with heavy atoms, G₀W₀ is off by a mean of 0.15 eV (1.3%) and at most 0.5 eV, which passes the limit of 3% that was set beforehand. Radicals' aren't checked.", "On 16 measured polarisabilities (of hydrides, halides, three metallocenes and OsO4), ωB97M-V is off by a mean of 0.31 Å³ (3.6%), which passes the limit of 6% that was set beforehand, as do its trends. It had no case like this one, so this counts as unchecked."], "vertical_ionisation_energy_eV": {"ωB97M-V": 9.83, "PBE0-D3(BJ)": 9.82, "r²SCAN-D4": 9.78, "B2GP-PLYP-D3(BJ)": 9.84, "CCSD(T)": 9.9}, "Hartree–Fock_orbitals_[binding_eV,kinetic_eV,electrons]": [[10.0, 14.2, 2, "moved to the ionisation energy"], [10.6, 12.6, 2], [12.6, 17.3, 2], [14.9, 19.1, 2], [18.8, 22.3, 2], [25.0, 11.8, 2], [208.7, 296.8, 2]], "BEB_cross_section_Å²": {"10 eV": 0.0349, "12 eV": 0.699, "15 eV": 2.02, "20 eV": 4.04, "30 eV": 6.44, "50 eV": 7.84, "70 eV": 7.79, "100 eV": 7.17, "200 eV": 5.25, "500 eV": 2.9, "1000 eV": 1.71}, "its_peak": {"eV": 58, "Å²": 7.9}, "BEB_rate_coefficient_for_Maxwellian_electrons_m³_per_s": {"kT = 2 eV": {"value": 3.4e-16, "with_the_methods'_highest_and_lowest_ionisation_energies": [3.3e-16, 3.4e-16]}, "kT = 3 eV": {"value": 2.5e-15, "with_the_methods'_highest_and_lowest_ionisation_energies": [2.5e-15, 2.6e-15]}, "kT = 5 eV": {"value": 1.5e-14, "with_the_methods'_highest_and_lowest_ionisation_energies": [1.5e-14, 1.5e-14]}, "kT = 10 eV": {"value": 6.7e-14, "with_the_methods'_highest_and_lowest_ionisation_energies": [6.7e-14, 6.8e-14]}}, "on_G₀W₀'s_levels": {"G₀W₀_levels_[binding_eV,kinetic_eV,electrons,make-up]": [[10.0, 14.8, 2, "91% I 5p"], [10.6, 12.9, 2, "87% I 5p"], [12.3, 17.7, 2, "57% I 5p, 23% B 2p"], [14.0, 18.9, 2, "45% B 2p, 41% H 1s"], [17.4, 23.2, 2, "38% B 2s, 37% H 1s"], [21.8, 11.8, 2, "75% I 5s"], [188.1, 296.4, 2, "99% B 1s", "DFT's"]], "BEB_cross_section_Å²": {"10 eV": 0.00548, "12 eV": 0.646, "15 eV": 2.04, "20 eV": 4.16, "30 eV": 6.73, "50 eV": 8.18, "70 eV": 8.12, "100 eV": 7.46, "200 eV": 5.45, "500 eV": 3.01, "1000 eV": 1.78}, "its_peak": {"eV": 57, "Å²": 8.24}, "BEB_rate_coefficient_for_Maxwellian_electrons_m³_per_s": {"kT = 2 eV": 3.3e-16, "kT = 3 eV": 2.5e-15, "kT = 5 eV": 1.5e-14, "kT = 10 eV": 7e-14}, "agreement": "Its first level, at 9.97 eV, is within 1% of ωB97M-V's vertical ionisation energy without its spin–orbit shift. Its peak is 4% above that on Hartree–Fock's levels, and its rate at kT = 3 eV is within 1% of theirs."}, "in_ωB97M-V": {"dipole_moment_D": 0.48, "mean_polarisability_Å³": 7.46}, "atoms_in_ωB97X-D3(BJ)_Å": "B 0.000 0.000 0.000; H 0.281 -0.744 -0.881; H 0.012 1.183 -0.098; I -0.555 -0.827 1.846", "run_times": ["ωB97X-D3(BJ) relaxations of a neutral species, with its vibrations, and its single points in four functionals and with spin–orbit coupling, and its ions at that structure, its Hartree–Fock orbitals and its dipole in small fields, in PySCF (4 atoms): 77 s on 4 vCPUs (AMD EPYC).", "ωB97X-D3(BJ) single points of a neutral and its cation, with the neutral's Hartree–Fock orbitals and G0W0 levels, in PySCF (4 atoms): 11 s on 4 vCPUs (AMD EPYC)."]}